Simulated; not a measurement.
{"formula": "CuZrTiSe4", "space_group": "Imma", "property": "magnetocrystalline anisotropy and orbital moments", "method": {"name": "r²SCAN with spin–orbit coupling, in the projected form, by second variation, summed by tetrahedra, without the spins' canting", "program": "dft", "known_error": "On 20 ferromagnetic metals in our tests, given their measured structures and orders, it had the measured easy direction for 16 and the anisotropy constant within a factor of two for 10, but another order can reverse its sign. r²SCAN has no unique form for spins that can tilt. On 60 random magnets with small cells, in the DFT code but with smearing, older PAW data and coarser k-meshes, the spin–orbit part in its multicollinear form, which we trust less, differed from the projected form's by a median of 21%, and had the other sign for 6."}, "notes": ["The anisotropy is for 0 K, and includes the dipolar energy. We haven't tested the orbital moments against measurements.", "An element's sites are numbered as they come in the structure.", "The remaining notes are on the crystal's structure and ground state.", "Without a U, r²SCAN can turn an insulating sulfide or selenide with moments into a metal, as r²SCAN did GaV₄S₈ in our tests, though most such metals had no gap in HSE06 either.", "r²SCAN can give a metal moments that are too large, or that the real one lacks, and can choose the wrong order."], "values": {"anisotropy_constant_MJ_per_m3": 0.022, "anisotropy_energy_meV_per_magnetic_atom": 0.021, "easy_axis": "b", "hard_axis": "a", "direction_is_clear_of_the_k_point_error": true, "spin_magnetisation_T": 0.07, "orbital_moments_μB": {"spins along b": {"Zr": -0.002, "Ti": -0.015, "Se1": 0.003}, "spins along c": {"Zr": -0.004, "Ti": -0.014, "Se1": 0.002}}}, "structure": {"cell": {"a": 7.563, "b": 7.647, "c": 10.735}, "sites": [["Cu", "4e", 0, 0.25, 0.6301], ["Zr", "4a", 0, 0, 0], ["Ti", "4c", 0.25, 0.25, 0.25], ["Se", "8h", 0, 0.0125, 0.2507], ["Se", "8i", 0.25, 0.25, 0.4941]], "relaxed_in": "r²SCAN", "starting_structure": "a calculated one from the Alexandria database"}, "ground_state": {"method": "r²SCAN", "program": "dft", "energy_above_hull_meV_per_atom": 30, "magnetic_order": "ferromagnetic"}, "notes_on_the_results": {"notes": ["Spin–orbit coupling is added to the collinear state by second variation. In r²SCAN the spin moments within atomic spheres are Zr 0.08, Ti 0.72 μB.", "The easiest direction is b. Spins along c cost 0.0213 meV per magnetic atom more, and along a, the hardest, 0.0294. The barrier between the first two is K = 0.0219 MJ/m³, to within about 0.0045 from the k-points and how they are summed.", "In meV per magnetic atom, the energy along c less that along b is made of +0.0149 from spin–orbit coupling in second variation with smearing, +0.0068 from removing the smearing and −0.0004 from the dipolar fields between the atoms (without a sample's shape). Half the change in each element's spin–orbit energy is Cu +0.0021, Zr −0.0069, Ti +0.0088, Se +0.0104. That splits what two elements cause together equally between them, and would add up to the first part if second order were exact.", "Orbital moments are means over a site's atoms, projected on orthogonalised (Löwdin) atomic orbitals, in second variation, and positive where parallel to the atom's spin.", "The anisotropy field 2|K|/M would be 0.79 T and the hardness 2.39, but no field, magnetic hardness or energy product is given as a value where μ₀M is under 0.2 T.", "The dipolar part is summed over the spin density of the run without spin–orbit coupling. It leaves out each atom's field on itself, taking an atom to be all the points that lie nearest to it. With touching spheres as the atoms, it would be −0.0005 meV per magnetic atom, in place of −0.0004.", "In its projected form, r²SCAN sees the spin density only along the direction that is being tested, so a tilt of the spins away from that direction has no exchange field. Symmetry lets the spins cant when they lie along some of these directions. The projected form leaves out the energy of that canting, which can exceed the whole anisotropy, and reverse its sign.", "The finest k-mesh has 1,000 points. The directions' energies are summed on it by tetrahedra, which have no smearing but converge more slowly with the k-mesh. The density, the spin and orbital moments and the elements' shares have a Gaussian smearing of 0.1 eV. The PAW data and the cutoff, of 495 eV, are the defaults of the DFT code."]}, "run_times": {"this_property": ["r²SCAN single point (14 atoms, 5×5×5 k-mesh, spin-polarised): 22 s on 8 vCPUs (Intel Xeon).", "NumPy and SciPy, dipolar sum over the spin density: 6 s on 8 vCPUs (Intel Xeon).", "r²SCAN single point with force-theorem magnetic anisotropy, continued from the converged state (14 atoms, 5×5×5 k-mesh, 10×10×10 k-mesh for the non-self-consistent bands, spin-polarised): 2.6 min on 8 vCPUs (Intel Xeon).", "Together these used 25 vCPU-minutes."]}}